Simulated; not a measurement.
{"formula": "TlGaZrCl6", "space_group": "P-31c", "property": "Bader charges", "method": {"name": "r²SCAN+rVV10, with Bader's analysis of the density", "program": "our DFT code", "known_error": "In our tests on over 100 crystals, our DFT code's and VASP's mean charges of an element differed by 0.01 e in the median, and by about 0.3 e at most, in perchlorates, where our DFT code's match a calculation with all the electrons."}, "notes": ["A Bader charge is not an oxidation state: in a salt it's usually smaller, and in an alloy it also counts how the atoms share the space.", "Our own script averages the atoms' charges, and gives any maximum of the density on a bond between two like atoms of a non-metal or metalloid to those atoms.", "The values leave out spin–orbit coupling.", "The remaining notes are on the crystal's structure and ground state.", "The gap of a halide in r²SCAN+rVV10 is typically 25 to 35% too narrow, by our tests."], "values": {"mean_charges_e": {"Tl": 0.8, "Ga": 0.8, "Zr": 2.43, "Cl": -0.67}, "mean_basin_volumes_Å3": {"Tl": 32.7, "Ga": 23.4, "Zr": 11.8, "Cl": 33.4}}, "structure": {"cell": {"a": 7.255, "c": 12.076}, "sites": [["Tl", "2b", 0, 0, 0], ["Ga", "2c", "1/3", "2/3", 0.25], ["Zr", "2d", "2/3", "1/3", 0.25], ["Cl", "12i", 0.0469, 0.3944, 0.6322]], "relaxed_in": "r²SCAN+rVV10", "starting_structure": "a calculated one from the Alexandria database"}, "ground_state": {"method": "r²SCAN+rVV10", "program": "our DFT code", "energy_above_hull_meV_per_atom": 69, "magnetic_order": "none"}, "notes_on_the_results": {"notes": ["The basins leave out 2% of the cell, where the density is under 0.001 electrons per bohr³."]}, "run_times": {"this_property": ["Our DFT code, r²SCAN+rVV10 single point with Bader charges (18 atoms, 75 k-points): 47 s on 4 vCPUs (Intel Xeon)."]}}